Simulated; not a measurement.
{"formula": "Bi2AsSe", "space_group": "P2/c", "property": "relaxed structure and formation energy", "method": {"name": "r²SCAN+rVV10", "program": "dft"}, "notes": ["DFT took every step of the relaxation. No distortion of lower symmetry was looked for, except any that an order of spins or orbitals brings, so the crystal may be unstable against one.", "The values with spin–orbit coupling rest on a further run, with no atom moved. All the others leave it out. In our tests on four compounds of Pb, formation energies lay 0.12 eV per atom below measured enthalpies on average without the coupling, and 0.03 below with it.", "The hull is built from a list of measured and predicted phases of these elements, in the same method. Most of those were relaxed by a learned potential and then loosely by DFT, which in a few left the potential's cell as it was.", "Without spin–orbit coupling, which lowers free atoms of Tl, Pb, Bi and Po, the cohesive energy is too high.", "The states at the Fermi level are averaged over about 0.1 eV.", "A label such as Bi1 counts that element's sites, in the structure's order.", "The formation energy is relative to rhombohedral Bi, grey As and trigonal Se.", "Our list of phases has no other structure of this formula, so none was compared."], "structure": {"cell": {"a": 6.049, "b": 6.083, "c": 12.651, "beta": 109.89}, "sites": [["Bi", "4g", 0.1383, 0.2104, 0.1134], ["Bi", "4g", 0.3544, 0.3151, 0.8739], ["As", "4g", 0.1692, 0.3329, 0.6363], ["Se", "4g", 0.3281, 0.1717, 0.3583]], "relaxed_in": "r²SCAN+rVV10", "before_relaxation": {"source": "a calculated one from the Alexandria database", "space_group": "P2/c", "cell": {"a": 6.089, "b": 6.188, "c": 13.049, "beta": 112.69}, "sites": [["Bi", "4g", 0.1232, 0.2381, 0.1158], ["Bi", "4g", 0.3652, 0.2762, 0.8746], ["As", "4g", 0.1338, 0.2962, 0.6286], ["Se", "4g", 0.363, 0.2076, 0.371]]}}, "values": {"formation_energy_eV_per_atom": -0.105, "energy_above_hull_meV_per_atom": 100, "cohesive_energy_eV_per_atom": 2.82, "band_gap_eV": 0.0, "states_at_fermi_level_per_eV_per_atom": 0.43, "unenhanced_sommerfeld_coefficient_mJ_per_K2_per_mol_of_atoms": 1.0, "density_g_per_cm3": 8.68, "volume_Å3_per_atom": 27.36, "magnetic_order": "none", "formation_energy_with_spin_orbit_eV_per_atom": -0.073, "band_gap_with_spin_orbit_eV": 0.0, "states_at_fermi_level_with_spin_orbit_per_eV_per_atom": 0.37, "dimensions_of_bonding": 3, "is_polar": false, "nearest_neighbours_Å": {"Bi–As": 2.79, "Bi–Se": 2.93}, "neighbours": {"Bi1": "3 As (1 at 2.79, 1 at 3.16 and 1 at 3.32 Å) and 3 Se (1 at 2.93, 1 at 2.97 and 1 at 3.13 Å) [BiAs₃Se₃ octahedron, uneven bonds, angles 81 to 111°]", "Bi2": "3 As (1 at 2.83, 1 at 2.93 and 1 at 3.13 Å) and 3 Se (1 at 2.97, 1 at 3.13 and 1 at 3.39 Å) [BiAs₃Se₃ octahedron, uneven bonds, angles 79 to 109°]", "As": "6 Bi at 2.79 to 3.32 Å", "Se": "6 Bi at 2.93 to 3.39 Å"}, "shortest_distances_of_other_pairs_Å": {"Bi–Bi": 3.74}, "lowest_mixture_of_other_formulas": [{"formula": "BiAs", "space_group": "R3m", "share_of_atoms": 0.5, "formation_energy_eV_per_atom": -0.046, "structure_is_by_analogy": true}, {"formula": "Bi2Se3", "space_group": "R-3m", "share_of_atoms": 0.417, "formation_energy_eV_per_atom": -0.439, "structure_is_from": "the Materials Project"}, {"formula": "Bi", "share_of_atoms": 0.083}], "energy_above_that_mixture_meV_per_atom": 100}, "notes_on_the_results": {"notes": ["Through its 3 As and 3 Se, each Bi shares edges with 12 Bi, and corners with 6 Bi (Bi–As/Se–Bi 157 to 174°).", "No moments survive from a start with parallel spins."], "on_the_method": {"known_error": "On compounds with a large volume per atom in our tests, it missed measured formation enthalpies by 0.06 eV per atom and volumes by 1.7% on average. Its competing phases and elements may have used any of our builds. Put on one zero, their energies agreed within 0.13 meV per atom in nine of ten, but about one magnetic run in fifty ended in another state."}}, "run_times": {"relaxation_and_ground_state": ["The learned potential PET-MAD, first guess at the structure, which DFT may not use (16 atoms): 13 s on 4 vCPUs (Intel Xeon).", "r²SCAN+rVV10 single point, 6 runs (16 atoms): from 7 s (72 k-points, light settings) to 14 s (80 k-points, spin-polarised, light settings) on 16 vCPUs, summing to 65 s.", "r²SCAN+rVV10 relaxation, 8 runs (16 atoms): from 22 s (36 k-points, 7 steps) to 1.9 min (100 k-points, spin-polarised, 17 steps) on 16 vCPUs (AMD EPYC), summing to 6.8 min.", "r²SCAN+rVV10 single point with band energies (16 atoms, 120 k-points, bands at 181 k-points): 23 s on 16 vCPUs (AMD EPYC).", "r²SCAN+rVV10 single point with density of states (16 atoms, 60 k-points, 480-point k-mesh for the density of states): 19 s on 16 vCPUs (AMD EPYC).", "r²SCAN+rVV10+SOC single point with density of states (16 atoms, 60 k-points, 480-point k-mesh for the density of states): 96 s on 16 vCPUs (AMD EPYC).", "Together these used 2.7 vCPU-hours."]}}